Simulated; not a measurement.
{"formula": "Zr3Ni4Bi2Sb2", "space_group": "I-42m", "property": "spin–orbit splittings at the band edges", "method": {"name": "r²SCAN with spin–orbit coupling", "program": "dft", "known_error": "In our tests on 11 semiconductors with no atom heavier than tellurium, r²SCAN's split-off energies were typically 5% under the measured ones (in Carrier and Wei, arXiv:cond-mat/0403409), while its gaps are usually too narrow, and its spin splittings have had only one test against measurement (Sakano et al., arXiv:1205.3005)."}, "notes": ["The bands, and so the gap, were made self-consistent with spin–orbit coupling, with no atom moved.", "Coordinates of k are in the reciprocal axes of the conventional cell."], "caution": "The crystal's structure or ground state is in some doubt; see the notes after the results.", "values": {"r²SCAN_gap_without_the_coupling_eV": 0.71, "r²SCAN_gap_with_the_coupling_eV": 0.66, "valence_top_at": "near k = (0.02, 0.02, 0)", "conduction_bottom_at": "zone-boundary point k = (0, 0, 1)", "valence_spin_splitting_meV": 7, "valence_spin_splitting_coefficient_α_eV_Å": 0.12, "conduction_spin_splitting_meV": 0, "conduction_spin_splitting_coefficient_α_eV_Å": "under 0.05"}, "structure": {"cell": {"a": 6.155, "c": 12.026}, "sites": [["Zr", "2a", 0, 0, 0], ["Zr", "4d", 0, 0.5, 0.25], ["Ni", "8i", 0.2365, 0.2365, 0.1256], ["Bi", "4e", 0, 0, 0.2686], ["Sb", "4c", 0, 0.5, 0]], "relaxed_in": "r²SCAN", "starting_structure": "a calculated one from the Open Quantum Materials Database"}, "ground_state": {"method": "r²SCAN", "program": "dft", "energy_above_hull_meV_per_atom": 20, "magnetic_order": "none"}, "notes_on_the_results": {"notes": ["Without the coupling, the valence edge at Γ has three levels within 90 meV. With it, the second pair of levels there lies 59 meV lower than the first, and the third 171 meV lower. The closest fit to one threefold level has a split-off energy of 126 meV. That doesn't count as a value, since without the coupling another level lies 783 meV lower, and the coupling here may be strong enough to mingle the two.", "Without the coupling, the conduction edge isn't a threefold level that lies clear of the other bands, so it gets no split-off energy.", "Spins at the valence edge: the band's two branches lie 7.4 meV apart. The edge lies 0.030 Å⁻¹ from Γ, where time reversal makes them meet, and 1.7 meV higher than the band there. Near Γ they part by 2αk, with a linear coefficient α of 0.12 eV Å across [0 0 1] and next to nothing along it. The spins turn the opposite way to k as k goes round the point, in Dresselhaus's pattern. Their component along any one axis makes up at most 50% of their squared length, with each direction of k weighted by its splitting squared. Rashba's pattern makes up 0% of the spins' squared length, with the same weights.", "Spins at the conduction edge: the band's two branches lie within 1 meV of each other. Near the zone-boundary point k = (0, 0, 1) they have no splitting that is linear in k, or one with a coefficient under 0.05 eV Å. The fit gives about 0.009, which is too small to be resolved here.", "The remaining notes are on the crystal's structure and ground state.", "The crystal lies 20 meV per atom above another structure of this formula, one from OQMD in space group I-42m too but with its atoms arranged differently.", "Without spin–orbit coupling, a narrow gap in r²SCAN of a compound of Sb, Te, Hg or Tl can be too wide as well as too narrow."]}, "run_times": {"this_property": ["r²SCAN+SOC single point with band energies (11 atoms, 75 k-points, with a search for the band edges over many further k-points): 44 s on 16 vCPUs (AMD EPYC)."]}}